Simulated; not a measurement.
{"formula": "Pd6Ag2BAs", "space_group": "R-3", "property": "orbital make-up of the electronic states", "method": {"name": "r²SCAN, with Löwdin's projections of the states", "program": "our DFT code", "known_error": "In our tests on 61 crystals, our DFT code and VASP agreed within 0.05 eV on a centre and 1 point on a share nine times in ten, but another choice of orbitals often changes a share by 10 to 60% of itself, and typically moves a centre by 0.1 eV, or by 0.3 for an early metal's d and 0.7 for a metal's p."}, "notes": ["Our DFT code projects the states on free atoms' orbitals, made orthogonal by Löwdin's method, and our own script averages over energy, so counts and shares are approximate.", "A shell's centre is the mean energy of the middle 80% of its filled states, over all its element's atoms, and its marks are the means around their 10% and 90% points. Its count includes its share of the bonds, so a formally empty shell has one too.", "Energies are from the Fermi level, and states are counted down to −12 eV, or −17 for B 2p, As 4s and As 4p. A shell may have gaps between its marks, so its centre is a mean and needn't be a level. Weight in a distant band can pull a mark far out, and the centre too.", "Densities of states are of both spins, and are converged to about 5%, except beside narrow peaks and in dips. Those at the Fermi level are averaged over about 0.1 eV, so beside a steep edge they take in its tail.", "The rest of the states lies in shells that aren't named, such as most elements' outer s, or in no orbital, as between the atoms. Most metals' empty p shells aren't projected on, so their neighbours' counts and shares take in part of that weight."], "structure": {"cell": {"a": 6.564, "c": 12.569}, "sites": [["Pd", "18f", 0.0417, 0.2723, 0.0982], ["Ag", "6c", 0, 0, 0.2877], ["B", "3a", 0, 0, 0], ["As", "3b", 0, 0, 0.5]], "relaxed_in": "r²SCAN", "starting_structure": "a calculated one from the Alexandria database"}, "values": {"filled_shells": {"Pd 4d": {"electrons_per_atom": 9.3, "centre_eV": -2.89, "lower_mark_eV": -5.2, "upper_mark_eV": -1.3}, "Ag 4d": {"electrons_per_atom": 9.8, "centre_eV": -4.38, "lower_mark_eV": -5.3, "upper_mark_eV": -2.4}, "B 2p": {"electrons_per_atom": 2.3, "centre_eV": -4.8, "lower_mark_eV": -6.4, "upper_mark_eV": -1.4}, "As 4s": {"electrons_per_atom": 1.6, "centre_eV": -12.22, "lower_mark_eV": -12.7, "upper_mark_eV": -5.3}, "As 4p": {"electrons_per_atom": 3.6, "centre_eV": -4.65, "lower_mark_eV": -6.4, "upper_mark_eV": -0.9}}, "states_at_the_fermi_level_per_eV_per_atom": 0.27, "mean_states_per_eV_per_atom_in_ranges_from_the_fermi_level": {"−1.5 to 0 eV": 0.73, "−0.3 to 0 eV": 0.23, "0 to 0.3 eV": 0.25, "0 to 1.5 eV": 0.3}, "shares_at_the_fermi_level_percent": {"Pd 4d": 47, "As 4p": 16, "B 2p": 8, "Ag 4d": 3, "As 4s": 2, "the rest": 24}, "states_at_the_fermi_level_per_eV_per_atom_of_its_element": {"Pd 4d": 0.21, "Ag 4d": 0.041, "B 2p": 0.22, "As 4s": 0.05, "As 4p": 0.43}}, "ground_state": {"method": "r²SCAN", "program": "our DFT code", "energy_above_hull_meV_per_atom": 46, "magnetic_order": "none"}, "notes_on_the_results": {"notes": ["Within 1.5 eV of the Fermi level the density of states, per eV and atom and averaged over about 0.1 eV, is highest (2.08) at the lower end of that range. Within 1.5 eV of the Fermi level it is lowest (0.22) at −0.20 eV.", "The remaining notes are on the crystal's structure and ground state.", "The crystal's relaxation began in space group P-1 with 10 atoms in the primitive cell, and ended within 0.03 Å of the higher symmetry of space group R-3."]}, "run_times": {"this_property": ["Our DFT code, r²SCAN single point with density of states (10 atoms, 7×7×7 k-mesh, 13×13×13 k-mesh for the density of states): 76 s on 16 vCPUs (AMD EPYC)."]}}